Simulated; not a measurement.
{"formula": "NaMnBr5", "space_group": "P-1", "property": "effective masses", "method": {"name": "r²SCAN+U+rVV10 without spin–orbit coupling or phonons, as the bare bands' conductivity masses, averaged over each edge's carriers at 300 K", "program": "The DFT code and BoltzTraP2 26.3.1", "known_error": "Our tests don't cover masses that fail their checks, or that are from a gap under 0.1 eV."}, "notes": ["These masses can depend strongly on the U, and with the same U two codes differed by a quarter in one of our tests. Real carriers in such a crystal may hop as small polarons, which are left out.", "The remaining notes are on the crystal's structure and ground state.", "In our tests on five chlorides and bromides, the gap in r²SCAN with a U was up to 1.5 eV too narrow.", "r²SCAN+U+rVV10 can choose the wrong magnetic order, or give one to a crystal that really has none."], "caution": "Some of these results are doubtful; see the notes after them.", "structure": {"cell": {"a": 6.538, "b": 7.263, "c": 9.379, "alpha": 109.4, "beta": 92.1, "gamma": 111.17}, "sites": [["Na", "2i", 0.4019, 0.6469, 0.2177], ["Mn", "1a", 0, 0, 0], ["Mn", "1b", 0, 0, 0.5], ["Br", "2i", 0.0476, 0.6924, 0.8155], ["Br", "2i", 0.0839, 0.873, 0.2077], ["Br", "2i", 0.2746, 0.3591, 0.5608], ["Br", "2i", 0.2997, 0.889, 0.569], ["Br", "2i", 0.4029, 0.2239, 0.0343]], "relaxed_in": "r²SCAN+U+rVV10 (U = 1.7 eV on Mn)", "starting_structure": "a calculated one from the Alexandria database"}, "values": {"electron_mass_mₑ": null, "hole_mass_mₑ": null}, "ground_state": {"method": "r²SCAN+U+rVV10", "program": "dft", "energy_above_hull_meV_per_atom": 133, "magnetic_order": "ferromagnetic"}, "notes_on_the_results": {"notes": ["Carrier masses, by BoltzTraP2 on the DFT code's bands in r²SCAN+U+rVV10 without spin–orbit coupling, whose gap is 0.07 eV. They are averaged over the carriers in all of a band edge's valleys at 300 K, with one relaxation time. Below, k is in the reciprocal axes of the conventional cell. The figures in these notes are only a guide, and aren't given as values.", "Electrons, whose edge lies at the zone-boundary point k = (0.5, −0.5, 0): 0.42 mₑ at 10° from [10−1], 0.66 at 19° from the normal to the ac plane and 4.67 at 27° from [101], with a harmonic mean of 0.72. Their density-of-states mass, that of one band with both spins which would hold as many carriers as all their valleys do, is 0.66 mₑ. At the edge's own wavevector, the next band of its spin lies 0.36 eV higher. Among the states within 0.1 eV of the edge, that vertical distance falls to about 0.20 eV. The other spin's edge lies about 2.65 eV higher.", "Holes, whose edge lies at the zone-boundary point k = (0, 0.5, −0.5): 0.68 mₑ at 3° from [10−1], 1.67 at 17° from [1−10] and 4.65 at 19° from [111], with a harmonic mean of 1.31. Their density-of-states mass, that of one band with both spins which would hold as many carriers as all their valleys do, is 2.25 mₑ. At the edge's own wavevector, the next band of its spin lies 0.10 eV lower. Among the states within 0.1 eV of the edge, that vertical distance falls to about 0.02 eV. The other spin's edge lies about 0.05 eV lower.", "With a gap under 0.1 eV the masses are unsure, since a slight error in the levels could close it, or change a light mass greatly.", "The remaining notes are on the crystal's structure and ground state.", "The crystal's relaxation began in space group C2/c with 14 atoms in the primitive cell, and didn't keep that symmetry."]}, "run_times": {"this_property": ["r²SCAN+U+rVV10 single point with band energies, 5 runs (14 atoms, 100 k-points, spin-polarised): from 30 s (bands at 82 k-points) to 2.4 min (bands at 268 k-points) on 16 vCPUs (Intel Xeon), summing to 5.6 min.", "BoltzTraP2, band interpolation and Boltzmann transport (14 atoms, 12 bands, 600 irreducible k-points): 10 s on 4 vCPUs (AMD EPYC).", "Together these used 91 vCPU-minutes."]}}